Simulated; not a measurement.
{"formula": "Cd3In2Se3S3", "space_group": "R3", "property": "orbital make-up of the electronic states", "method": {"name": "r²SCAN+rVV10, with Löwdin's projections of the states", "program": "our DFT code", "known_error": "In our tests on 61 crystals, our DFT code and VASP agreed within 0.05 eV on a centre and 1 point on a share nine times in ten, but another choice of orbitals often changes a share by 10 to 60% of itself, and typically moves a centre by 0.1 eV, or by 0.3 for an early metal's d and 0.7 for a metal's p."}, "notes": ["Our DFT code projects the states on free atoms' orbitals, made orthogonal by Löwdin's method, and our own script averages over energy, so counts and shares are approximate.", "A shell's centre is the mean energy of the middle 80% of its filled states, over all its element's atoms, and its marks are the means around their 10% and 90% points. Its count includes its share of the bonds, so a formally empty shell has one too.", "In our tests against measurement (in arXiv:1505.05245 and arXiv:2007.11150), r²SCAN put the d states of Zn and Cd 1.6 to 3.2 eV too high.", "Energies are from the valence-band top, and states are counted down to −17 eV. A shell may have gaps between its marks, so its centre is a mean and needn't be a level. Weight in a distant band can pull a mark far out, and the centre too.", "The shares of the highest filled and the lowest empty state are means over any states that are degenerate with them. Those within 0.3 eV can differ, since a flatter band nearby can outweigh that state.", "The rest of the states lies in shells that aren't named, such as most elements' outer s, or in no orbital, as between the atoms. At the lowest empty state it is so large that the named shells are a poor description. Most metals' empty p shells aren't projected on, so their neighbours' counts and shares take in part of that weight.", "These states are calculated without spin–orbit coupling, which would split In 5p and Se 4p.", "The remaining notes are on the crystal's structure and ground state.", "The gap in r²SCAN+rVV10 is typically 20 to 30% too narrow, by our tests."], "structure": {"cell": {"a": 7.259, "c": 20.06}, "sites": [["Cd", "9b", 0.002, 0.3016, 0], ["In", "3a", 0, 0, 0.1652], ["In", "3a", 0, 0, 0.4975], ["Se", "3a", 0, 0, 0.2938], ["Se", "3a", 0, 0, 0.6274], ["Se", "3a", 0, 0, 0.9331], ["S", "9b", 0.0015, 0.3486, 0.7929]], "relaxed_in": "r²SCAN+rVV10", "starting_structure": "a calculated one, made by putting other elements into a structure from the Materials Project or the Crystallography Open Database and relaxing it with the learned potential PET-OMat"}, "values": {"filled_shells": {"Cd 4d": {"electrons_per_atom": 10.0, "centre_eV": -7.75, "lower_mark_eV": -8.0, "upper_mark_eV": -7.4}, "In 5s": {"electrons_per_atom": 1.0, "centre_eV": -6.37, "lower_mark_eV": -12.8, "upper_mark_eV": -4.1}, "In 5p": {"electrons_per_atom": 1.5, "centre_eV": null, "lower_mark_eV": null, "upper_mark_eV": -1.8}, "Se 4p": {"electrons_per_atom": 5.0, "centre_eV": -1.89, "lower_mark_eV": -4.6, "upper_mark_eV": -0.4}, "S 3p": {"electrons_per_atom": 4.8, "centre_eV": -2.3, "lower_mark_eV": -5.0, "upper_mark_eV": -0.9}}, "shares_within_0.3_eV_of_the_valence_band_top_percent": {"Se 4p": 77, "S 3p": 15, "Cd 4d": 4, "the rest": 3}, "shares_within_0.3_eV_of_the_conduction_band_bottom_percent": {"In 5s": 33, "S 3p": 19, "Se 4p": 10, "In 5p": 1, "the rest": 37}, "shares_of_the_highest_filled_state_percent": {"Se 4p": 82, "S 3p": 11, "Cd 4d": 5, "the rest": 2}, "shares_of_the_lowest_empty_state_percent": {"In 5s": 33, "S 3p": 16, "Se 4p": 8, "the rest": 43}}, "ground_state": {"method": "r²SCAN+rVV10", "program": "our DFT code", "energy_above_hull_meV_per_atom": 62, "magnetic_order": "none"}, "notes_on_the_results": {"notes": ["Part of In 5p lies far down, among the s bands, which pull its lower mark down to −12.5 eV, and can pull its centre too, which comes out at −5.64 eV, so neither is given as a value."]}, "run_times": {"this_property": ["Our DFT code, r²SCAN+rVV10 single point with density of states (11 atoms, 5×5×5 k-mesh, 10×10×10 k-mesh for the density of states): 1.8 min on 16 vCPUs (Intel Xeon)."]}}